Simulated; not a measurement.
{"material": "amorphous SiO₂/largely crystalline HfO₂ with an oxide layer of 75% Ge and 25% Dy", "family": "dipole layers between amorphous silica and largely crystalline hafnia", "design": {"dopant": "Dy", "codopant": "Ge", "share": 75}, "added_cations_1e14_per_cm2": {"Dy": 1.81, "Ge": 5.44}, "method": "Learned potentials made this structure. NEP89 quenched the two films, and PET-MAD relaxed them, and then, with every mass set to 25 u, melted the middle of the stack at 5000 K, held it at 3200 K for 4.5 ps, cooled it to 1400 K in 9 ps and then to 100 K, and relaxed it. r²SCAN in our DFT code at 500 eV (PAW, Γ point, dipole correction) then relaxed it for up to 12 steps, towards 0.12 eV/Å. Atoms tagged 0 stayed where the potentials put them, and those tagged 2 moved as one body. The undoped stacks' and crystalline oxides' values were calculated beforehand in our DFT code, with the same PAW files. A threshold shift is the vacuum step of a blank, which is the same stack with a layer of HfO₂, less this stack's. The learned potential is poor for open 4f shells, so it melted Y in place of Dy, and only the DFT relaxation tells the two apart. There Dy is trivalent, with its 4f electrons held in the core, so their levels are left out of the gap.", "check_against_measurements": "This method missed its check: for six elements, differences between mean shifts were 0.32 V off, where 0.25 was allowed and predicting no change gives 0.44. That supports a large change's direction, and not its size. The other quantities are unchecked. Measured with Dy alone, in other stacks: about −0.25 V from a 1 nm cap, of which an unknown share reached the interface (Van Elshocht et al., Journal of Vacuum Science and Technology B 27, 209, 2009). No measured shift was compared for Ge.", "limits": "There is no silicon channel, gate metal or fixed charge, and the layer was put at the interface by hand. The potentials have no explicit long-range electrostatics. PET-MAD's energies favour large dipoles more than r²SCAN's do, so it probably exaggerates differences between layers. The slab's free faces can set its gap. The melt's height is fixed by an assumed volume for each oxide, which the added thickness mostly repeats.", "note": "This is one small glass. Its step scatters from glass to glass by 0.6 to 1.2 V, depending on the layer, so only the mean of many is a prediction. A state's shares are as our DFT code divides it among the atoms, and another division would give other shares.", "caution": "Some of these results are doubtful; see the notes after them.", "zero_of_the_shifts": "The blank only adds HfO₂ to HfO₂, which should shift nothing, yet its vacuum step lies 0.26 ± 0.05 V from that of the stack with no layer, for an unknown cause. So the zero of these shifts is unsure by about that much, and those from the blank were mostly more negative than the measured ones. This layer's mean shift is negative from the blank and positive from the stack with no layer, so the calculation doesn't show which way it moves a threshold.", "threshold_shift_of_all_cells_V": {"mean": -0.14, "standard_error": 0.072, "cells": 127, "mean_from_the_stack_with_no_layer": 0.128}, "r2SCAN": {"vacuum_step_hafnia_less_silica_eV": -2.02, "slab_gap_eV": 3.297, "highest_filled_state_shares": {"Si": 0.04, "O": 0.95, "Hf": 0.0, "Ge": 0.0, "Dy": 0.01}, "lowest_empty_state_shares": {"Si": 0.0, "O": 0.48, "Hf": 0.48, "Ge": 0.04, "Dy": 0.0}, "threshold_shift_V": 0.48, "largest_force_left_eV_per_angstrom": 0.114, "dopants": {"Dy": {"effective_coordination_number": 5.37, "oxygen_bond_angstrom": 2.243, "share_of_its_oxygens_on_Si": 0.18, "share_of_its_oxygens_on_Hf": 0.73}, "Ge": {"effective_coordination_number": 3.91, "oxygen_bond_angstrom": 1.753, "share_of_its_oxygens_on_Si": 0.14, "share_of_its_oxygens_on_Hf": 0.73}}, "Si_O_Si_bridges": 43, "oxygens_on_one_Si": 10, "O_O_bonds": 0}, "structure_from_the_learned_potentials": {"cell_angstrom": [10.5, 10.5, 30.0], "elements": "Si O Si O O O O Si Si Si O Si Si O O O O O Si O O O Si Si O O Si O O Si Si O Si O O O O O Si O O Si O O O O O Si Si O O O O Si Si O O O O O O Si Si O O O O Si O Si O O O Hf Hf O Hf Hf O Hf Hf O O O O O O O O O Hf Hf Hf O O O O O O O Hf Hf Hf Hf O O O O Hf O O O Hf O O Hf O O O O O Hf O O O O O Hf O O O O Hf O Hf Hf Hf Hf O O O O O Hf O Ge Ge O O O Ge O O O Ge O O Dy O O O O Ge Dy Ge O O", "tags": "11111001000011011001110101010110000100111000010100101100000111001011101122211121121121111122211112121112121211111212221211212212111211111211122111111111111111111111111", "positions_angstrom": [[6.264, 7.08, 9.858], [8.647, 9.19, 12.187], [2.082, 5.043, 11.995], [5.833, 4.856, 18.588], [7.198, 0.622, 9.996], [4.228, 0.771, 6.381], [3.615, 0.023, 8.735], [9.925, 5.811, 10.363], [8.544, 1.323, 6.497], [1.654, 8.799, 7.001], [7.317, 7.693, 6.478], [6.32, 3.353, 6.533], [7.997, 3.751, 11.466], [6.756, 3.143, 10.624], [10.498, 6.438, 8.922], [6.028, 6.104, 11.143], [9.028, 4.436, 10.383], [3.289, 8.769, 6.832], [4.272, 9.977, 7.35], [6.601, 8.536, 10.313], [0.848, 9.355, 12.11], [9.823, 7.154, 13.347], [1.027, 1.058, 6.212], [5.606, 3.151, 9.506], [3.034, 5.487, 8.398], [5.616, 2.502, 15.515], [7.544, 6.204, 7.121], [8.93, 6.931, 10.961], [8.376, 9.32, 8.361], [7.019, 1.855, 15.997], [9.081, 1.858, 13.729], [3.107, 3.1, 7.507], [0.102, 6.146, 7.342], [7.594, 2.522, 5.948], [7.888, 10.376, 6.081], [9.951, 0.655, 13.102], [9.104, 5.886, 6.814], [1.35, 9.315, 8.543], [2.626, 2.612, 10.48], [9.795, 0.101, 10.323], [0.676, 5.497, 11.343], [2.081, 4.222, 8.042], [1.308, 1.248, 7.818], [0.946, 4.78, 7.035], [2.177, 1.953, 5.434], [2.373, 3.399, 11.886], [8.712, 1.345, 8.141], [6.372, 5.892, 12.715], [7.343, 9.203, 7.081], [6.665, 4.953, 6.54], [4.586, 7.885, 13.69], [1.139, 9.95, 5.954], [4.89, 10.052, 15.382], [3.989, 5.78, 9.633], [8.544, 0.18, 9.265], [5.803, 9.532, 7.473], [6.145, 2.661, 8.011], [0.892, 7.412, 6.693], [7.179, 6.339, 8.699], [8.728, 2.625, 12.356], [1.713, 3.539, 9.472], [9.915, 10.111, 11.876], [2.012, 0.276, 8.929], [4.918, 3.121, 5.696], [3.25, 5.713, 11.073], [10.025, 1.533, 5.852], [2.01, 1.088, 10.343], [8.61, 7.607, 12.411], [5.079, 4.63, 9.335], [3.613, 2.255, 6.207], [4.7, 7.187, 9.309], [9.445, 5.469, 15.748], [2.195, 9.746, 22.717], [9.201, 8.075, 23.847], [0.462, 5.638, 22.239], [0.491, 9.237, 20.174], [9.25, 2.674, 21.59], [0.337, 6.647, 14.892], [9.21, 4.648, 22.745], [5.455, 9.179, 17.068], [5.517, 8.321, 20.289], [7.451, 6.83, 23.975], [7.535, 9.135, 20.412], [7.495, 1.294, 21.461], [5.699, 1.682, 23.422], [4.263, 2.346, 10.143], [9.092, 9.857, 18.47], [2.084, 7.508, 18.381], [8.92, 4.693, 18.462], [5.692, 10.022, 19.023], [3.942, 0.347, 23.254], [7.443, 0.346, 23.266], [5.698, 8.083, 23.841], [3.746, 9.297, 20.436], [3.941, 3.768, 21.173], [0.393, 3.583, 17.213], [2.113, 1.573, 19.766], [3.953, 9.269, 24.557], [9.166, 1.786, 19.586], [9.201, 1.678, 23.438], [0.317, 0.646, 19.343], [1.125, 1.931, 15.908], [4.02, 0.958, 19.142], [3.962, 5.641, 22.238], [9.448, 7.279, 18.298], [2.2, 1.682, 23.42], [7.349, 8.542, 16.614], [2.19, 7.176, 22.041], [0.949, 5.661, 18.206], [4.031, 1.291, 21.44], [7.823, 1.387, 14.654], [6.89, 0.758, 17.202], [2.217, 2.722, 21.586], [5.712, 4.655, 22.734], [2.597, 4.904, 18.711], [0.44, 0.344, 23.264], [5.692, 7.175, 22.035], [3.951, 6.828, 23.978], [5.849, 1.942, 19.681], [0.447, 9.264, 24.566], [4.251, 4.941, 16.294], [7.405, 0.584, 19.332], [7.441, 9.268, 24.566], [7.596, 6.394, 20.275], [2.21, 4.652, 22.736], [0.452, 6.824, 23.984], [7.47, 3.887, 20.842], [7.466, 5.639, 22.237], [0.459, 3.73, 21.154], [3.943, 2.378, 17.801], [0.466, 6.437, 20.272], [5.7, 9.748, 22.705], [3.74, 6.424, 14.68], [0.91, 0.59, 17.439], [4.196, 6.019, 18.1], [9.237, 8.036, 20.126], [5.644, 2.698, 21.574], [2.197, 8.078, 23.846], [3.957, 6.619, 20.308], [5.521, 7.571, 18.488], [0.317, 1.225, 21.468], [9.204, 7.172, 22.039], [9.195, 9.742, 22.72], [2.223, 8.059, 20.257], [2.751, 2.806, 15.364], [7.392, 4.925, 19.276], [1.861, 9.608, 13.512], [10.104, 2.588, 14.782], [1.539, 0.138, 14.918], [3.372, 10.127, 12.817], [4.195, 3.159, 16.278], [1.989, 8.082, 14.484], [1.63, 6.134, 16.356], [4.097, 7.541, 16.449], [9.254, 4.08, 16.764], [2.091, 5.581, 13.552], [7.877, 3.073, 16.675], [5.49, 10.268, 10.692], [10.302, 8.376, 16.035], [6.009, 10.339, 12.706], [7.219, 7.218, 13.133], [3.578, 10.05, 17.742], [4.865, 9.604, 13.714], [2.057, 8.998, 16.608], [8.967, 8.57, 17.16], [7.492, 4.715, 12.657], [5.162, 5.436, 13.666]]}, "structure_after_r2SCAN": {"cell_angstrom": [10.5, 10.5, 30.0], "elements": "Si O Si O O O O Si Si Si O Si Si O O O O O Si O O O Si Si O O Si O O Si Si O Si O O O O O Si O O Si O O O O O Si Si O O O O Si Si O O O O O O Si Si O O O O Si O Si O O O Hf Hf O Hf Hf O Hf Hf O O O O O O O O O Hf Hf Hf O O O O O O O Hf Hf Hf Hf O O O O Hf O O O Hf O O Hf O O O O O Hf O O O O O Hf O O O O Hf O Hf Hf Hf Hf O O O O O Hf O Ge Ge O O O Ge O O O Ge O O Dy O O O O Ge Dy Ge O O", "tags": "11111001000011011001110101010110000100111000010100101100000111001011101122211121121121111122211112121112121211111212221211212212111211111211122111111111111111111111111", "positions_angstrom": [[6.312, 7.1, 9.867], [8.868, 9.206, 12.218], [2.161, 5.02, 11.933], [6.489, 4.938, 18.332], [7.256, 0.647, 10.055], [4.228, 0.771, 6.381], [3.615, 0.023, 8.735], [9.983, 5.799, 10.344], [8.544, 1.323, 6.497], [1.654, 8.799, 7.001], [7.317, 7.693, 6.478], [6.32, 3.353, 6.533], [8.125, 3.722, 11.35], [6.809, 3.148, 10.607], [10.498, 6.438, 8.922], [6.173, 6.112, 11.144], [9.074, 4.451, 10.233], [3.289, 8.769, 6.832], [4.272, 9.977, 7.35], [6.642, 8.559, 10.322], [1.069, 9.265, 11.878], [10.066, 7.197, 13.3], [1.027, 1.058, 6.212], [5.64, 3.158, 9.504], [3.034, 5.487, 8.398], [6.174, 2.571, 15.239], [7.544, 6.204, 7.121], [9.028, 6.931, 10.974], [8.376, 9.32, 8.361], [7.566, 1.956, 15.778], [9.53, 1.918, 13.477], [3.107, 3.1, 7.507], [0.102, 6.146, 7.342], [7.594, 2.522, 5.948], [7.888, 10.376, 6.081], [10.365, 0.697, 12.849], [9.104, 5.886, 6.814], [1.35, 9.315, 8.543], [2.664, 2.6, 10.456], [9.876, 0.05, 10.214], [0.724, 5.441, 11.329], [2.081, 4.222, 8.042], [1.308, 1.248, 7.818], [0.946, 4.78, 7.035], [2.177, 1.953, 5.434], [2.446, 3.384, 11.868], [8.712, 1.345, 8.141], [6.588, 5.85, 12.679], [7.343, 9.203, 7.081], [6.665, 4.953, 6.54], [4.922, 7.789, 13.526], [1.139, 9.95, 5.954], [4.886, 9.955, 15.26], [4.027, 5.787, 9.593], [8.544, 0.18, 9.265], [5.803, 9.532, 7.473], [6.145, 2.661, 8.011], [0.892, 7.412, 6.693], [7.179, 6.339, 8.699], [8.999, 2.615, 12.13], [1.734, 3.534, 9.475], [10.134, 10.062, 11.736], [2.012, 0.276, 8.929], [4.918, 3.121, 5.696], [3.309, 5.723, 11.036], [10.025, 1.533, 5.852], [2.029, 1.088, 10.347], [8.801, 7.618, 12.424], [5.114, 4.637, 9.336], [3.613, 2.255, 6.207], [4.746, 7.194, 9.327], [10.014, 5.541, 15.652], [2.844, 9.857, 22.435], [9.85, 8.186, 23.566], [1.11, 5.749, 21.957], [1.154, 9.377, 19.876], [9.902, 2.772, 21.308], [0.795, 6.723, 14.67], [9.859, 4.76, 22.463], [5.974, 9.204, 16.846], [6.214, 8.424, 20.027], [8.1, 6.941, 23.693], [8.203, 9.253, 20.149], [8.142, 1.402, 21.186], [6.348, 1.794, 23.14], [4.299, 2.346, 10.13], [9.708, 10.014, 18.156], [2.62, 7.634, 18.1], [9.593, 4.75, 18.263], [6.335, 10.104, 18.772], [4.591, 0.458, 22.972], [8.092, 0.458, 22.984], [6.347, 8.194, 23.559], [4.443, 9.367, 20.285], [4.591, 3.88, 20.9], [0.972, 3.536, 16.924], [2.749, 1.687, 19.5], [4.602, 9.38, 24.276], [9.811, 1.896, 19.309], [9.85, 1.79, 23.156], [0.971, 0.78, 19.027], [1.643, 1.994, 15.549], [4.658, 1.034, 18.929], [4.61, 5.753, 21.956], [9.975, 7.402, 18.041], [2.849, 1.794, 23.138], [7.892, 8.702, 16.344], [2.839, 7.287, 21.759], [1.533, 5.828, 17.938], [4.67, 1.409, 21.166], [8.362, 1.41, 14.481], [7.409, 0.853, 16.958], [2.863, 2.838, 21.31], [6.36, 4.766, 22.452], [3.14, 5.025, 18.476], [1.089, 0.456, 22.983], [6.341, 7.286, 21.753], [4.6, 6.939, 23.696], [6.486, 2.043, 19.421], [1.096, 9.376, 24.284], [4.743, 4.934, 16.149], [8.039, 0.698, 19.038], [8.089, 9.379, 24.284], [8.214, 6.507, 20.005], [2.859, 4.764, 22.454], [1.1, 6.935, 23.702], [8.113, 3.992, 20.573], [8.115, 5.75, 21.955], [1.107, 3.844, 20.885], [4.558, 2.373, 17.523], [1.08, 6.577, 20.004], [6.349, 9.859, 22.424], [4.042, 6.386, 14.601], [1.578, 0.676, 17.119], [4.819, 6.058, 17.898], [9.913, 8.166, 19.862], [6.295, 2.808, 21.306], [2.846, 8.189, 23.564], [4.583, 6.697, 20.026], [6.145, 7.654, 18.234], [0.96, 1.332, 21.186], [9.853, 7.283, 21.758], [9.844, 9.853, 22.438], [2.895, 8.188, 19.965], [3.315, 2.819, 15.077], [8.045, 5.029, 19.019], [2.169, 9.597, 13.194], [10.602, 2.688, 14.444], [1.975, 0.215, 14.549], [3.712, 9.981, 12.476], [4.742, 3.176, 16.009], [2.398, 8.14, 14.227], [2.225, 6.207, 16.069], [4.656, 7.515, 16.283], [9.85, 4.098, 16.571], [2.262, 5.586, 13.467], [8.419, 3.168, 16.472], [5.528, 10.285, 10.719], [10.875, 8.508, 15.818], [6.292, 10.348, 12.696], [7.452, 7.15, 13.168], [4.141, 10.021, 17.689], [5.126, 9.508, 13.581], [2.677, 9.191, 16.298], [9.52, 8.702, 16.895], [7.708, 4.673, 12.58], [5.382, 5.317, 13.596]]}, "notes_on_the_results": {"known_limit": "Where our DFT code holds a lanthanide's 4f shell in the core, it uses pslibrary's PAW files with an added f projector. That projector was set by agreement with VASP, so a repeat in VASP isn't wholly independent. "}, "run_times": ["melt and quench of 2 cells with the learned potential PET-MAD, 64 runs (167 atoms): 2,056 to 4,812 s each on 4 vCPUs (AMD EPYC, Intel Xeon).", "r²SCAN relaxation in our DFT code, 127 runs (167 atoms): 103 to 2,742 s each on 16 vCPUs (AMD EPYC, Intel Xeon).", "HSE06 single point in our DFT code, 4 runs (167 atoms): 572 to 2,752 s each on 16 vCPUs (AMD EPYC, Intel Xeon)."]}